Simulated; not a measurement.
{"formula": "GeO2", "space_group": "Ama2", "property": "infrared spectrum", "method": {"name": "r²SCAN, from the harmonic vibrations at Γ and the Born charges", "program": "dft", "known_error": "In our tests of r²SCAN on 200 measured infrared and Raman lines of 41 crystals, half of the frequencies were within 1.6% and nine in ten within 7%, soft ones worst, but no intensity was compared with a measurement."}, "notes": ["By symmetry, the optical modes are 8A2, seen in Raman spectra alone; and 8A1 + 8B1 + 9B2, seen in both Raman and infrared spectra.", "Only a few kinds of bond are examined in naming a mode's motion, so it may also stretch others.", "The lines are at their harmonic, transverse frequencies. Stability away from Γ wasn't calculated. Intensities are areas, averaged over directions and for a mole of the formula as it's written. A relative one has the largest as 100, and is null where symmetry forbids the line. Brackets give the direction of the field that is absorbed. Only the main shares of the kinetic energy are given.", "The remaining notes are on the crystal's structure and ground state.", "The gap in r²SCAN is typically 20 to 30% too narrow, by our tests."], "caution": "Some of these results are doubtful; see the notes after them.", "values": {"infrared_active_lines": 25, "strongest_line_cm-1": 842, "its_intensity_km_per_mol": 410, "total_intensity_km_per_mol": 1772, "highest_polar_longitudinal_frequency_cm-1": 968, "lines": [{"frequency_cm-1": 27, "symmetry": "A2", "relative_intensity": null, "raman_active": true, "kinetic_energy": "Ge 54%, O 46%"}, {"frequency_cm-1": 48, "symmetry": "B1 (∥ a)", "relative_intensity": 0, "raman_active": true, "kinetic_energy": "Ge 68%, O 32%"}, {"frequency_cm-1": 102, "symmetry": "B2 (∥ b)", "relative_intensity": 0, "raman_active": true, "kinetic_energy": "O 87%"}, {"frequency_cm-1": 142, "symmetry": "A1 (∥ c)", "relative_intensity": 1, "raman_active": true, "kinetic_energy": "O 93%"}, {"frequency_cm-1": 175, "symmetry": "A2", "relative_intensity": null, "raman_active": true, "kinetic_energy": "O 73%, Ge 27%"}, {"frequency_cm-1": 195, "symmetry": "A2", "relative_intensity": null, "raman_active": true, "kinetic_energy": "Ge 78%, O 22%"}, {"frequency_cm-1": 202, "symmetry": "A1 (∥ c)", "relative_intensity": 2, "raman_active": true, "kinetic_energy": "O 86%"}, {"frequency_cm-1": 206, "symmetry": "B2 (∥ b)", "relative_intensity": 1, "raman_active": true, "kinetic_energy": "O 50%, Ge 50%"}, {"frequency_cm-1": 217, "symmetry": "B1 (∥ a)", "relative_intensity": 1, "raman_active": true, "kinetic_energy": "O 85%, Ge 15%"}, {"frequency_cm-1": 274, "symmetry": "B2 (∥ b)", "relative_intensity": 4, "raman_active": true, "kinetic_energy": "O 85%"}, {"frequency_cm-1": 277, "symmetry": "B1 (∥ a)", "relative_intensity": 10, "raman_active": true, "kinetic_energy": "O 83%, Ge 17%"}, {"frequency_cm-1": 285, "symmetry": "B2 (∥ b)", "relative_intensity": 8, "raman_active": true, "kinetic_energy": "O 56%, Ge 44%"}, {"frequency_cm-1": 288, "symmetry": "B1 (∥ a)", "relative_intensity": 13, "raman_active": true, "kinetic_energy": "Ge 66%, O 34%"}, {"frequency_cm-1": 295, "symmetry": "A1 (∥ c)", "relative_intensity": 10, "raman_active": true, "kinetic_energy": "Ge 68%, O 32%"}, {"frequency_cm-1": 300, "symmetry": "A2", "relative_intensity": null, "raman_active": true, "kinetic_energy": "Ge 74%, O 26%"}, {"frequency_cm-1": 311, "symmetry": "B2 (∥ b)", "relative_intensity": 18, "raman_active": true, "kinetic_energy": "O 85%"}, {"frequency_cm-1": 316, "symmetry": "A1 (∥ c)", "relative_intensity": 1, "raman_active": true, "kinetic_energy": "Ge 57%, O 43%"}, {"frequency_cm-1": 405, "symmetry": "A1 (∥ c)", "relative_intensity": 0, "raman_active": true, "kinetic_energy": "O 99%"}, {"frequency_cm-1": 443, "symmetry": "A2", "relative_intensity": null, "raman_active": true, "kinetic_energy": "O 87%"}, {"frequency_cm-1": 520, "symmetry": "B2 (∥ b)", "relative_intensity": 2, "raman_active": true, "kinetic_energy": "O 61%, Ge 39%"}, {"frequency_cm-1": 535, "symmetry": "A1 (∥ c)", "relative_intensity": 10, "raman_active": true, "kinetic_energy": "O 62%, Ge 38%"}, {"frequency_cm-1": 551, "symmetry": "B1 (∥ a)", "relative_intensity": 19, "raman_active": true, "kinetic_energy": "O 57%, Ge 43%"}, {"frequency_cm-1": 553, "symmetry": "A2", "relative_intensity": null, "raman_active": true, "kinetic_energy": "O 68%, Ge 32%"}, {"frequency_cm-1": 561, "symmetry": "A1 (∥ c)", "relative_intensity": 22, "raman_active": true, "kinetic_energy": "O 65%, Ge 35%"}, {"frequency_cm-1": 585, "symmetry": "B2 (∥ b)", "relative_intensity": 11, "raman_active": true, "kinetic_energy": "O 60%, Ge 40%"}, {"frequency_cm-1": 839, "symmetry": "B1 (∥ a)", "relative_intensity": 7, "raman_active": true, "kinetic_energy": "O 90%", "motion": "stretches Ge–O"}, {"frequency_cm-1": 842, "symmetry": "B2 (∥ b)", "relative_intensity": 100, "raman_active": true, "kinetic_energy": "O 90%", "motion": "stretches Ge–O"}, {"frequency_cm-1": 864, "symmetry": "B1 (∥ a)", "relative_intensity": 97, "raman_active": true, "kinetic_energy": "O 89%", "motion": "stretches Ge–O"}, {"frequency_cm-1": 868, "symmetry": "A2", "relative_intensity": null, "raman_active": true, "kinetic_energy": "O 89%", "motion": "stretches Ge–O"}, {"frequency_cm-1": 872, "symmetry": "A1 (∥ c)", "relative_intensity": 92, "raman_active": true, "kinetic_energy": "O 89%", "motion": "stretches Ge–O"}, {"frequency_cm-1": 946, "symmetry": "B1 (∥ a)", "relative_intensity": 0, "raman_active": true, "kinetic_energy": "O 100%", "motion": "stretches Ge–O"}, {"frequency_cm-1": 952, "symmetry": "B2 (∥ b)", "relative_intensity": 0, "raman_active": true, "kinetic_energy": "O 95%", "motion": "stretches Ge–O"}, {"frequency_cm-1": 957, "symmetry": "A2", "relative_intensity": null, "raman_active": true, "kinetic_energy": "O 90%", "motion": "stretches Ge–O"}]}, "structure": {"cell": {"a": 8.597, "b": 8.957, "c": 5.077}, "sites": [["Ge", "8c", 0.0637, 0.1642, 0], ["O", "4a", 0, 0, 0.1516], ["O", "4b", 0.25, 0.1524, 0.8664], ["O", "8c", 0.0639, 0.3032, 0.2396]], "relaxed_in": "r²SCAN", "starting_structure": "a calculated one from the Alexandria database"}, "ground_state": {"method": "r²SCAN", "program": "dft", "energy_above_hull_meV_per_atom": 80, "magnetic_order": "none"}, "notes_on_the_results": {"notes": ["The second strongest line, at 864 cm⁻¹, is 97% as strong as the strongest, so a small error could make them change places.", "The Born charges, as means over directions and each element's atoms, are 3.36 for Ge and −1.68 for O. A line's dipole needn't follow from the mean Born charges, since their principal values run from −2.99 to −1.02 for O.", "The remaining notes are on the crystal's structure and ground state.", "The crystal lies 80 meV per atom above another structure of this formula, one from the Materials Project in space group P4_2/mnm."]}, "run_times": {"this_property": ["r²SCAN DFPT Γ-point phonons, permittivity and Born charges with their ground state (12 atoms, 48 k-points, further k-points of its own for the field's response): 18 s on 16 vCPUs (AMD EPYC)."]}}